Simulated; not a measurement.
{"formula": "Nd3CoAlS7", "space_group": "P6_3", "property": "a calculation that gave no result", "of": {"calculation": "the electrons' response", "settings": {"functional": "hse06"}}, "method": {"name": "the electrons' response in HSE06, for the crystal as relaxed in r²SCAN", "program": "our DFT code"}, "notes": ["The remaining notes are on the crystal's structure and ground state.", "Nd is calculated as trivalent, with its 4f electrons held in the core, so their moment and levels are left out. Its PAW file is pslibrary's, regenerated with an added f projector that was set by agreement with VASP.", "r²SCAN can choose the wrong magnetic order, or give one to a crystal that really has none."], "caution": "The crystal's structure or ground state is in some doubt; see the notes after the results.", "structure": {"cell": {"a": 9.903, "c": 6.196}, "sites": [["Nd", "6c", 0.153, 0.3765, 0], ["Co", "2a", 0, 0, 0.3145], ["Al", "2b", "1/3", "2/3", 0.4237], ["S", "2b", "1/3", "2/3", 0.7826], ["S", "6c", 0.0961, 0.23, 0.5806], ["S", "6c", 0.095, 0.5719, 0.278]], "relaxed_in": "r²SCAN", "starting_structure": "a calculated one from the Materials Project"}, "ground_state": {"method": "r²SCAN", "program": "our DFT code", "energy_above_hull_meV_per_atom": 12, "magnetic_order_without_4f_moments": "antiferromagnetic", "kind_of_order_is_decided_in_this_method": false}, "notes_on_the_results": {"notes": ["It was stopped before it finished.", "The remaining notes are on the crystal's structure and ground state.", "In its magnetic order, a distortion shifts atoms by up to 0.02 Å, which is averaged out in the structure that is given.", "Without a U, the gap in r²SCAN of a compound with moments on an open d shell can be several times too narrow."]}, "run_times": {"this_calculation": ["Our DFT code, HSE06 single point (48 atoms, 8 k-points, spin-polarised): 2.9 h on 16 vCPUs (AMD EPYC).", "Our DFT code, HSE06 DFPT permittivity and Born charges with their ground state, unfinished (48 atoms, 8 k-points, spin-polarised): 10 h on 32 vCPUs (Intel Xeon).", "Together these used 367 vCPU-hours."]}}